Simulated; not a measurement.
{"formula": "FeP5O15", "space_group": "P2_1/m", "property": "Bader charges", "method": {"name": "r²SCAN+U+rVV10 (U = 2.5 eV on Fe), with Bader's analysis of the density", "program": "our DFT code", "known_error": "In our tests on over 100 crystals, our DFT code's and VASP's mean charges of an element differed by 0.01 e in the median, and by about 0.3 e at most, in perchlorates, where our DFT code's match a calculation with all the electrons."}, "notes": ["Sites are numbered by element in the order of the structure's list, and are given only where an element's atoms differ by 0.05 e or more.", "A Bader charge is not an oxidation state: in a salt it's usually smaller, and in an alloy it also counts how the atoms share the space.", "Our own script averages the atoms' charges, and gives any maximum of the density on a bond between two like atoms of a non-metal or metalloid to those atoms.", "The remaining notes are on the crystal's structure and ground state.", "In our tests on oxides, the gap in r²SCAN with a U missed measured ones by 0.5 eV on average, and was about as often too wide as too narrow.", "r²SCAN+U+rVV10 can choose the wrong magnetic order, or give one to a crystal that really has none."], "structure": {"cell": {"a": 5.062, "b": 13.595, "c": 8.843, "beta": 105.73}, "sites": [["Fe", "2a", 0, 0, 0], ["P", "2e", 0.453, 0.25, 0.5104], ["P", "4f", 0.418, 0.0741, 0.3241], ["P", "4f", 0.4747, 0.6408, 0.97], ["O", "2e", 0.4149, 0.25, 0.6729], ["O", "2e", 0.4184, 0.25, -0.0033], ["O", "2e", 0.7574, 0.25, 0.5315], ["O", "4f", 0.1808, 0.018, 0.2273], ["O", "4f", 0.2018, 0.6284, 1.0006], ["O", "4f", 0.2972, 0.075, 0.9454], ["O", "4f", 0.2982, 0.1613, 0.407], ["O", "4f", 0.3488, 0.5213, 0.5602], ["O", "4f", 0.429, 0.6332, 0.7833]], "relaxed_in": "r²SCAN+U+rVV10 (U = 2.5 eV on Fe)", "starting_structure": "a calculated one from the Alexandria database"}, "values": {"mean_charges_e": {"Fe": 2.1, "P": 3.88, "O": -1.43}, "charges_of_unlike_sites_e": {"O1": -1.12, "O2": -1.59, "O3": -1.17, "O4": -1.49, "O5": -1.49, "O6": -1.5, "O7": -1.58, "O8": -1.15, "O9": -1.59}, "mean_basin_volumes_Å3": {"Fe": 7.3, "P": 2.8, "O": 16.8}}, "ground_state": {"method": "r²SCAN+U+rVV10", "program": "our DFT code", "energy_above_hull_meV_per_atom": 126, "magnetic_order": "ferromagnetic"}, "notes_on_the_results": {"notes": ["The basins leave out 7% of the cell, where the density is under 0.001 electrons per bohr³."]}, "run_times": {"this_property": ["Our DFT code, r²SCAN+U+rVV10 single point with Bader charges (42 atoms, 80 k-points, spin-polarised): 2.0 min on 16 vCPUs (AMD EPYC)."]}}